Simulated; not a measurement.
{"formula": "MgZnMn2O6", "space_group": "R3", "property": "magnetic ordering temperature, exchange couplings and magnons", "method": {"name": "r²SCAN+U (U = 1.7 eV on Mn) fit to collinear orders' energies, with a classical Monte Carlo", "program": "The DFT code and UppASD 6.0.2", "known_error": "On oxides and fluorides with a U it was mostly too low, and came within a quarter of the measured ordering temperature for 7 of 9 in our first test but only 1 of 11 in a second, where it gave 0.1 to 2 times the measured one, and it was far too high for a ferromagnetic iodide."}, "notes": ["The couplings are from the energies of collinear orders, with the relaxed crystal held. 17 runs were made, in cells of up to 20 atoms. The k-meshes have 49 to 98 points.", "The Curie–Weiss temperature is much rougher than an ordering temperature, and can have the wrong sign where couplings compete.", "A coupling's neighbours are the number of such pairs that an atom of its first site has, on average.", "With the same couplings, quantum spins S would have mean-field and Curie–Weiss temperatures (S + 1)/S times as large as these classical ones.", "With a U the couplings and magnons may still be too strong. Classical spins order too low, which can hide that in the temperature.", "An element's sites are numbered as they come in the structure.", "The remaining notes are on the crystal's structure and ground state.", "In our tests on oxides, the gap in r²SCAN with a U missed measured ones by 0.5 eV on average, and was about as often too wide as too narrow.", "r²SCAN+U can choose the wrong magnetic order, or give one to a crystal that really has none."], "values": {"curie_temperature_K": 38, "mean_field_temperature_K": 58, "curie_weiss_temperature_K": 58, "model_keeps_the_order": true, "magnon_bandwidth_meV": 16, "spin_wave_stiffness_meV_Å2": 19, "exchange_stiffness_pJ_per_m": 0.47, "mean_spins_with_what_they_induce_μB": {"Mn1": 3.0, "Mn2": 3.0}, "chief_couplings": [{"pair": "Mn1–Mn2", "distance_Å": 2.87, "neighbours": 3, "J_meV": 3.79}, {"pair": "Mn1–Mn2", "distance_Å": 4.37, "neighbours": 1, "J_meV": -0.25}, {"pair": "Mn1–Mn2", "distance_Å": 5.59, "neighbours": 3, "J_meV": 0.48}, {"pair": "Mn1–Mn2", "distance_Å": 5.72, "neighbours": 3, "J_meV": -0.73}, {"pair": "Mn1–Mn1", "distance_Å": 4.95, "neighbours": 6, "J_meV": 0.57}, {"pair": "Mn1–Mn1", "distance_Å": 5.4, "neighbours": 6, "J_meV": 0.17}, {"pair": "Mn2–Mn2", "distance_Å": 4.95, "neighbours": 6, "J_meV": 0.55}, {"pair": "Mn2–Mn2", "distance_Å": 5.4, "neighbours": 6, "J_meV": 0.26}]}, "structure": {"cell": {"a": 4.949, "c": 13.756}, "sites": [["Mg", "3a", 0, 0, 0], ["Zn", "3a", 0, 0, 0.2746], ["Mn", "3a", 0, 0, 0.4817], ["Mn", "3a", 0, 0, 0.7991], ["O", "9b", 0.0165, 0.644, 0.0646], ["O", "9b", 0.0438, 0.3503, 0.5526]], "relaxed_in": "r²SCAN+U (U = 1.7 eV on Mn)", "starting_structure": "a guess, made by putting other elements into another crystal's structure, and relaxing or resizing it with learned potentials"}, "ground_state": {"method": "r²SCAN+U", "program": "dft", "energy_above_hull_meV_per_atom": 2, "magnetic_order": "ferromagnetic"}, "notes_on_the_results": {"notes": ["They are fitted to E = −Σ J e·e over pairs of unit vectors, so a positive J favours parallel spins. There are 10 couplings, out to 7.3 Å, which take in those of longer bonds. Of the couplings, 2 are too small to tell from none, and taken as none. The fit has no separate term for 2 bonds within that reach. The fit misses the energies by 0.02 meV per spin, where those energies span 12 meV per spin.", "All of one atom's couplings add up to: Mn1 +14.8, Mn2 +15.2 meV.", "In the model this order is stable against every small turn, so no spiral, canting or other order lies lower.", "The magnons are from linear spin-wave theory without anisotropy. Their stiffness is the geometric mean of three principal values that run from 15 to 21 meV Å²."]}, "run_times": {"this_property": ["r²SCAN+U single point, 7 runs (spin-polarised): from 10 s to 17 s (both of those: 20 atoms, 49 k-points) on 4 vCPUs (AMD EPYC), summing to 91 s.", "r²SCAN+U single point, 10 runs (20 atoms, 60 k-points, spin-polarised): 12 to 19 s each on 16 vCPUs (AMD EPYC), summing to 2.5 min.", "UppASD, classical Heisenberg Monte Carlo temperature scan with the model's ground state and spin waves (2 spins and 22 couplings per cell, supercells of some thousands of spins): 17 s on 16 vCPUs (AMD EPYC).", "Together these used 51 vCPU-minutes."]}}